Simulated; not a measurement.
{"material": "AlN with Si on 6.25% of the cation sites and compensating vacancies on 2.08% of the cation sites, as a (0001) film at -3% biaxial strain", "wanted": "its permittivity, stiffness and piezoelectric constants", "series": ["AlN with 3 X on cation sites and 1 cation vacancy, in a cell of 48 formula units, as a film at -3% strain: the element X changes", "AlN with 3 Si on cation sites and 1 cation vacancy, in a cell of 48 formula units, as a film: the strain changes"], "method": "Plane-wave PAW DFT in our DFT code, at 0 K, in a neutral periodic cell of 48 formula units, Al44Si3N48, with a smooth cutoff centred at 570 eV (510 in HSE06). Structures were searched with the learned potential PET-MAD, and relaxed on the forces of r²SCAN+rVV10. The cations are in one fixed quasi-random arrangement. Vacancies and guest anions are on the lowest sites that a search of the stress-free phase found. The film is a bulk cell with no surfaces, whose plane is held at this strain from the same composition's stress-free wurtzite phase (positive is tensile). Its height is free. Values in r²SCAN, PBEsol and LDA are each relaxed again in that functional, on its own lattice. Gaps are between the last filled and the first empty level on four k-points that include Γ, after a search for lower electronic states, and HSE06's are on the r²SCAN+rVV10 structures. Optical permittivities and Born charges are by perturbation theory, on k-points that our DFT code refines. The ions' harmonic response, the stiffness and the Berry phases are by finite differences on the k-point (¼, ¼, ¼).", "definitions": "Permittivities are relative and at fixed strain, stiffnesses are at fixed field, and piezoelectric constants are the proper ones. All are those of one domain, with no part from moving walls, hopping defects or a change of phase. Axis 3 is c, from a cation to the anion that it bonds along c, and the tensors are averaged about it. d33f = e33/C33 and e31f = e31 − e33·C13/C33 are a clamped film's, kt² = e33²/(e33² + ε₀·ε33·C33), and the sound speed is the longitudinal one at open circuit. Stiffnesses are the slopes of the stress in the strained state, and C13 is that of σ3. The effective polar frequency is that at which one vibration with all the Born charges' strength would give the ions' part of the permittivity. The shifts are means along axis 3, for a field or a strain along it, and linearity is tested only there. Coordinations are Hoppe's effective ones.", "known_errors": ["Mean errors of r²SCAN+rVV10 against measurements at room temperature, with marks that were set beforehand: undoped wurtzites' stiffness, 5% on 15 values (mark 10%); undoped wurtzites' piezoelectric constants, 17% on 6 values (mark 20%); undoped wurtzites' static permittivity, 8% on 5 values (mark 15%); AlScN's stiffness, 5% on 14 values (mark 10%) and 8% on 6 changes with doping (mark 50%); AlScN's piezoelectric constants e, 10% on 11 values (mark 20%) and 22% on 2 changes with doping (mark 50%); AlScN's piezoelectric constants d, 13% on 7 values (mark 30%); d33 in wurtzite alloys other than AlScN, 57% on 4 values (mark 30%), which misses; their gain in d33, 37% on 6 changes with doping (mark 50%); AlN alloys' coupling, 36% on 7 values (mark 30%) and 65% on 2 changes with doping (mark 50%), which misses; AlN alloys' sound speed, 6% on 5 values (mark 7%) and 20% on 3 changes with doping (mark 50%); AlN alloys' static permittivity, 19% on 8 values (mark 20%); wurtzites' optical permittivity, 12% on 11 values (mark 10%) and 37% on 5 changes with doping (mark 50%), which misses.", "For AlN and its alloys alone, the sizes were off by these amounts: static permittivity −35 to +15% (9 values); constants e −13 to +24% (14 values); constants d −22 to +28% (9 values); coupling −4 to +94% (7 values); stiffness −16 to +14% (19 values); optical permittivity −6 to −3% (3 values).", "Most alloys' measured values are films' or resonators', and laboratories differ by up to about half, so that error may not all be the method's. Strained films, GaN's piezoelectric constants and hosts other than AlN, GaN and ZnO weren't checked against measurements.", "Against denser k-meshes, in three alloys, the semilocal permittivities, stiffnesses and e33 moved by 0.2% at most, and the shears' e by under 2%.", "In 8 polar cells VASP, along our DFT code's patterns of shifts, differed on average by 12.6% in the ions' part of ε33, 1.2% in e33 and 0.3% in C33.", "In 12 nitride alloys, the standard deviation between two or three quasi-random arrangements was 0 to 8% in e33, 1 to 12% in d33f and 0 to 5% in ε33."], "phases": {"wurtzite": {"static_permittivity_33": {"r²SCAN+rVV10": 8.83, "r²SCAN": 8.85, "PBEsol": 9.44, "LDA": 9.21}, "static_permittivity_11": {"r²SCAN+rVV10": 7.54, "r²SCAN": 7.54, "PBEsol": 8.07, "LDA": 7.9}, "optical_permittivity_33": {"r²SCAN+rVV10": 4.41, "r²SCAN": 4.39, "PBEsol": 4.8, "LDA": 4.71}, "optical_permittivity_11": {"r²SCAN+rVV10": 4.14, "r²SCAN": 4.13, "PBEsol": 4.5, "LDA": 4.42}, "e33_C_per_m2": {"r²SCAN+rVV10": 1.03, "r²SCAN": 0.99, "PBEsol": 1.09, "LDA": 1.15}, "e31_C_per_m2": {"r²SCAN+rVV10": -0.75, "r²SCAN": -0.74, "PBEsol": -0.78, "LDA": -0.81}, "e15_C_per_m2": {"r²SCAN+rVV10": -0.54, "r²SCAN": -0.53, "PBEsol": -0.57, "LDA": -0.59}, "d33f_pm_per_V": {"r²SCAN+rVV10": 2.24, "r²SCAN": 2.16, "PBEsol": 2.56, "LDA": 2.58}, "e31f_C_per_m2": {"r²SCAN+rVV10": -1.0, "r²SCAN": -0.97, "PBEsol": -1.06, "LDA": -1.1}, "thickness_coupling_kt2_percent": {"r²SCAN+rVV10": 2.9, "r²SCAN": 2.7, "PBEsol": 3.2, "LDA": 3.5}, "C33_GPa": {"r²SCAN+rVV10": 460, "r²SCAN": 458, "PBEsol": 427, "LDA": 447}, "C11_GPa": {"r²SCAN+rVV10": 456, "r²SCAN": 455, "PBEsol": 420, "LDA": 439}, "C12_GPa": {"r²SCAN+rVV10": 183, "r²SCAN": 180, "PBEsol": 175, "LDA": 184}, "C13_GPa": {"r²SCAN+rVV10": 109, "r²SCAN": 107, "PBEsol": 108, "LDA": 114}, "C44_GPa": {"r²SCAN+rVV10": 106, "r²SCAN": 107, "PBEsol": 94, "LDA": 98}, "sound_speed_along_c_km_per_s": {"r²SCAN+rVV10": 11.78, "r²SCAN": 11.76, "PBEsol": 11.41, "LDA": 11.56}, "gap_eV": {"r²SCAN+rVV10": 3.39, "r²SCAN": 3.41, "PBEsol": 2.71, "LDA": 2.88, "HSE06": 4.16}, "lattice_constants_A": {"r²SCAN+rVV10": [3.002, 5.043], "r²SCAN": [3.005, 5.048], "PBEsol": [3.011, 5.059], "LDA": [2.988, 5.021]}, "what_explains_them_in_r²SCAN+rVV10": {"c_over_a": 1.68, "mean_u": 0.3735, "least_and_most_buckling_of_a_column_A": [0.46, 0.74], "volume_per_cation_site_A3": 19.68, "density_g_per_cm3": 3.417, "by_element": {"Al": {"coordination": 4.0, "bond_A": 1.858, "bader_charge_e": 2.5, "born_charge_11_33_e": [2.53, 2.67], "shift_against_N_pm_per_MV_per_cm": 0.19, "shift_against_N_pm_per_percent_of_strain": 0.74}, "Si": {"coordination": 3.9, "bond_A": 1.741, "bader_charge_e": 3.18, "born_charge_11_33_e": [3.06, 3.17], "shift_against_N_pm_per_MV_per_cm": 0.14, "shift_against_N_pm_per_percent_of_strain": 0.59}, "N": {"coordination": 3.9, "bond_A": 1.847, "bader_charge_e": -2.49, "born_charge_11_33_e": [-2.51, -2.65]}}, "mean_stress_in_the_plane_GPa": -16.1, "vacancies'_and_guest_anions'_sites": [{"what": "cation vacancy", "bonded_sites": ["N", "N", "N", "N"], "nearest_dopant_A": 3.1}], "effective_polar_frequency_11_33_per_cm": [714, 659], "ions'_part_of_the_permittivity_33": {"linear": 4.42, "between fields of ±1 MV/cm": 4.42}, "with_the_ions_clamped": {"e33_C_per_m2": -0.57, "C33_GPa": 549}, "ions'_part_of_e33_C_per_m2": {"linear": 1.6, "between strains of ±0.5%": 1.6}}}}, "changes": {"from": "AlN with Si on 6.25% of the cation sites and compensating vacancies on 2.08% of the cation sites, as a (0001) film at 0% biaxial strain", "the wurtzite phase's static permittivity along c": {"r²SCAN+rVV10": -0.48, "r²SCAN": -0.48, "PBEsol": -0.56, "LDA": -0.54, "methods_agree_on_the_sign": "yes"}, "the wurtzite phase's e33, in C/m²": {"r²SCAN+rVV10": -0.48, "r²SCAN": -0.47, "PBEsol": -0.51, "LDA": -0.51, "methods_agree_on_the_sign": "yes"}, "the wurtzite phase's d33 with its plane clamped, in pm/V": {"r²SCAN+rVV10": -1.8, "r²SCAN": -1.76, "PBEsol": -2.1, "LDA": -2.05, "methods_agree_on_the_sign": "yes"}, "the wurtzite phase's thickness coupling kt², in %": {"r²SCAN+rVV10": -4.0, "r²SCAN": -3.8, "PBEsol": -4.5, "LDA": -4.7, "methods_agree_on_the_sign": "yes"}, "the wurtzite phase's C33, in GPa": {"r²SCAN+rVV10": 86, "r²SCAN": 84, "PBEsol": 84, "LDA": 88, "methods_agree_on_the_sign": "yes"}}, "r²SCAN+rVV10_structure_of_the_wurtzite_phase": {"cell_A": [[9.006, 0.0, 0.0], [0.0, 10.399, 0.0], [0.0, 0.0, 10.086]], "fractional_positions": {"Al": "0.9999 0.9999 0.0006; 0.1662 0.2500 0.0017; 0.9980 0.1684 0.2522; 0.1669 0.4176 0.2535; 0.9998 0.0013 0.5024; 0.1653 0.2519 0.5000; 0.9991 0.1667 0.7505; 0.1653 0.4158 0.7498; 0.9995 0.4994 0.0002; 0.1665 0.7498 0.9999; 0.9998 0.6651 0.2504; 0.1676 0.9179 0.2508; 0.9940 0.4992 0.4980; 0.1680 0.7479 0.5012; 0.9986 0.6659 0.7492; 0.1664 0.9153 0.7498; 0.3333 0.0000 0.0013; 0.4996 0.2487 0.9992; 0.3363 0.1683 0.2518; 0.5014 0.4189 0.2539; 0.5053 0.2563 0.4994; 0.3325 0.1686 0.7498; 0.3312 0.4994 0.9995; 0.5002 0.7501 0.9983; 0.3334 0.6643 0.2505; 0.5009 0.9159 0.2523; 0.3410 0.4973 0.4981; 0.5023 0.7444 0.4973; 0.3357 0.6653 0.7501; 0.5013 0.9152 0.7483; 0.6665 0.0000 0.0005; 0.8335 0.2506 0.0006; 0.6671 0.1683 0.2510; 0.8318 0.4196 0.2551; 0.6680 0.0004 0.5009; 0.8318 0.2567 0.4976; 0.6686 0.1683 0.7508; 0.8305 0.4169 0.7466; 0.6667 0.5013 0.9920; 0.8324 0.7494 0.9983; 0.8321 0.9154 0.2528; 0.8296 0.7450 0.4962; 0.6652 0.6632 0.7477; 0.8322 0.9149 0.7493", "Si": "0.3338 0.0004 0.5007; 0.5024 0.4178 0.7503; 0.6661 0.6672 0.2496", "N": "0.9993 0.9987 0.1884; 0.1678 0.2493 0.1893; 0.0010 0.1650 0.4380; 0.1679 0.4188 0.4403; 0.0004 0.9986 0.6883; 0.1666 0.2492 0.6867; 0.0003 0.1661 0.9376; 0.1660 0.4157 0.9359; 0.0009 0.5007 0.1852; 0.1671 0.7515 0.1875; 0.0017 0.6693 0.4357; 0.1761 0.9205 0.4422; 0.0002 0.5003 0.6869; 0.1683 0.7484 0.6874; 0.9999 0.6672 0.9365; 0.1678 0.9169 0.9360; 0.3351 0.9998 0.1880; 0.5015 0.2513 0.1839; 0.3345 0.1570 0.4434; 0.4890 0.4095 0.4291; 0.3341 0.0008 0.6773; 0.4998 0.2581 0.6918; 0.3325 0.1652 0.9355; 0.4959 0.4145 0.9294; 0.3333 0.5002 0.1836; 0.5060 0.7470 0.1870; 0.3329 0.6663 0.4366; 0.4901 0.9208 0.4422; 0.3417 0.4947 0.6918; 0.5001 0.7496 0.6839; 0.3335 0.6666 0.9365; 0.4987 0.9172 0.9352; 0.6661 0.9992 0.1884; 0.8320 0.2514 0.1857; 0.6664 0.1648 0.4375; 0.8413 0.4140 0.4315; 0.6655 0.0012 0.6872; 0.8338 0.2491 0.6863; 0.6667 0.1662 0.9365; 0.8345 0.4158 0.9369; 0.6655 0.5107 0.1833; 0.8261 0.7460 0.1867; 0.6649 0.6850 0.4148; 0.8355 0.9167 0.4387; 0.6568 0.4951 0.7095; 0.8310 0.7481 0.6842; 0.6658 0.6697 0.9354; 0.8332 0.9165 0.9369"}}, "run_times": ["one phase's search with PET-MAD, and its r²SCAN+rVV10 relaxations in our DFT code, 2 runs (95 atoms): 412 to 683 s each on 8 vCPUs (AMD EPYC).", "one phase's r²SCAN+rVV10 relaxations in our DFT code as a clamped film, with starts and steps from PET-MAD (95 atoms): 190 s on 8 vCPUs (Intel Xeon).", "r²SCAN+rVV10 relaxations and responses to fields and strains, for 1 phase, in our DFT code (95 atoms): 1,320 s on 16 vCPUs (Intel Xeon).", "the phases relaxed again in r²SCAN, in our DFT code, with steps from PET-MAD (95 atoms): 75 s on 8 vCPUs (Intel Xeon).", "r²SCAN relaxations and responses to fields and strains, for 1 phase, in our DFT code (95 atoms): 316 s on 16 vCPUs (AMD EPYC).", "the phases relaxed again in PBEsol, in our DFT code, with steps from PET-MAD (95 atoms): 89 s on 8 vCPUs (Intel Xeon).", "PBEsol relaxations and responses to fields and strains, for 1 phase, in our DFT code (95 atoms): 586 s on 16 vCPUs (Intel Xeon).", "the phases relaxed again in LDA, in our DFT code, with steps from PET-MAD (95 atoms): 44 s on 8 vCPUs (Intel Xeon).", "LDA relaxations and responses to fields and strains, for 1 phase, in our DFT code (95 atoms): 550 s on 16 vCPUs (Intel Xeon).", "HSE06 single points in our DFT code, with a search for lower electronic states (95 atoms): 177 s on 16 vCPUs (Intel Xeon)."]}